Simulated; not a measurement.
{"formula": "PbIF", "space_group": "P4/nmm", "property": "refractive index and optical absorption", "method": {"name": "r²SCAN+rVV10 by independent particles, moved to HSE06's gap, without excitons, local fields, phonons or spin–orbit coupling", "program": "dft", "known_error": "In our tests on 54 crystals with direct gaps over 1.2 eV, it missed the refractive index measured below the gap by 3% on average, while Abbe numbers were about a quarter too high, and absorption near the edge was often only half the measured."}, "notes": ["Local fields would lower the index and the absorption most for light polarised perpendicular to its layers. In our tests on four layered semiconductors, that index less the one within the layers was 0.2 to 0.6 too high, so a large birefringence may be half the real one, and a small one many times too small or of the wrong sign. If p, d or f levels of Pb and I form a band edge, spin–orbit coupling mixes them, which can brighten a weak or forbidden transition, though not one that parity forbids, and can shrink the spread between polarisations.", "The onsets share the error of HSE06's gap. In our tests on ten halides of Tl or Pb, HSE06 without spin–orbit coupling missed the measured gap by 0.3 eV on average, either way.", "In our tests on five halides of Tl or Pb, HSE06's gap with the coupling was 0.4 to 1.0 eV narrower than the measured one.", "The remaining notes are on the crystal's structure and ground state.", "Without spin–orbit coupling, the gap in r²SCAN+rVV10 of a halide of Tl or Pb is typically about 10% too narrow.", "With spin–orbit coupling a gap in r²SCAN+rVV10 is usually too narrow, so it needn't be nearer the real one than the gap without."], "caution": "Some of these results are doubtful; see the notes after them.", "structure": {"origin_choice": 2, "cell": {"a": 4.21, "c": 8.906}, "sites": [["Pb", "2c", 0.25, 0.25, 0.1607], ["I", "2c", 0.25, 0.25, 0.6654], ["F", "2a", 0.75, 0.25, 0]], "relaxed_in": "r²SCAN+rVV10", "starting_structure": "a measured one from the Crystallography Open Database"}, "values": {"refractive_index_at_long_wavelengths": 2.34, "electronic_permittivity": 5.49, "refractive_index_at_589_nm": 2.47, "refractive_index_at_589_nm_by_polarisation": {"across c": 2.58, "along c": 2.25}, "birefringence_at_long_wavelengths": 0.263, "birefringence_at_589_nm": 0.323, "abbe_number": null, "onset_of_direct_absorption_at_1_per_μm_eV": 3.62, "onset_above_band_gap_eV": 0.99, "onset_of_direct_absorption_at_10_per_μm_eV": 3.93, "direct_absorption_at_589_nm_per_μm": 0, "efficiency_of_an_ideal_solar_cell_0.5_μm_thick_by_direct_absorption_percent": 0.9}, "ground_state": {"method": "r²SCAN+rVV10", "program": "dft", "energy_above_hull_meV_per_atom": 0, "magnetic_order": "none"}, "notes_on_the_results": {"notes": ["Every transition is moved up by 0.49 eV, which makes the least direct gap 2.63 eV, as in HSE06. That is also its band gap.", "The transition across r²SCAN+rVV10's least direct gap, at Z, is forbidden or nearly so: its Kane energy 2|p|²/m is under 0.01 eV. The first transition at that point whose mean Kane energy is 1 eV or more lies 1.24 eV higher.", "Direct absorption that is under 1 per μm, but can still matter in a thick piece, begins at the least direct gap of 2.63 eV.", "Some polarisation reaches 1 per μm at 3.60 eV, and at 3.70 eV all of them do, a spread of 0.10 eV. By axis, it is first reached at 3.60 eV across c and 3.70 eV along c.", "Up to 10 eV, the mean ε₂, smoothed, has peaks of 11 at 4.9 eV and 13 at 5.7 eV.", "The mean index rises by 0.1069 from 656 to 486 nm, for an Abbe number of 13.8, which doesn't count, since the crystal absorbs at or near those wavelengths.", "Sunlight (AM1.5G) offers 4.7 mA/cm² above the band gap of 2.63 eV, of which a film 500 nm thick on a mirror, with no reflection at its front, absorbs 0.5. With only the radiative loss of a perfect absorber with that gap, a film's efficiency would be 0.9%.", "Spin–orbit coupling, which is left out, narrows the least direct gap by 0.40 eV, and may move the onsets by as much. A solar cell's efficiency could be far from this one."]}, "run_times": {"this_property": ["HSE06 single point with band energies (6 atoms, 64 k-points, bands at 1 k-point): 13 s on 16 vCPUs (AMD EPYC).", "r²SCAN+rVV10 single point with independent-particle optics, 2 runs (6 atoms, 100 k-points): 9 s (1 k-point for the optics, 12 empty bands) and 63 s (30 empty bands) on 4 vCPUs (AMD EPYC).", "Together these used 8.3 vCPU-minutes."]}}